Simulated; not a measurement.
{"formula": "CsPb2Br5", "space_group": "I4/mcm", "property": "relaxed structure and ground state", "method": {"name": "LAK", "program": "VASP 6.6.1", "in_general": "The crystal is relaxed with density functional theory in VASP, a plane-wave PAW code, using LAK, a meta-GGA functional, with spin. DFT starts from a learned potential's guess (PET-MAD or PET-OMat) where that lies near the starting structure, and from the starting structure too where the guess goes far. A few collinear magnetic orders are tried wherever a moment survives, and the relaxation keeps the starting symmetry unless such an order lowers it. All this is at 0 K, for perfectly ordered crystals, without zero-point energy, spin–orbit coupling, a Hubbard U or long-range dispersion forces. VASP gives the energies, forces and stresses, and our own optimiser moves the atoms and the cell, with the stress corrected for the finite cutoff.", "caveats": ["Spin–orbit coupling, which is left out, may narrow this gap. In our tests on 186 insulators with lead, pooled over methods from PBE and r²SCAN to hybrids and G₀W₀, it took 0.3 eV off the gap in the median, and up to 1.4."]}, "values": {"volume_Å3_per_atom": 36.1, "density_g_per_cm3": 5.44, "formation_energy_eV_per_atom": -1.386, "band_gap_eV": 3.57, "least_direct_gap_eV": 3.76, "magnetic_order": "none"}, "structure": {"cell": {"a": 8.712, "c": 15.224}, "sites": [["Cs", "4a", 0, 0, 0.25], ["Pb", "8h", 0.1713, 0.6713, 0], ["Br", "4c", 0, 0, 0], ["Br", "16l", 0.1542, 0.6542, 0.3683]], "relaxed_in": "LAK", "starting_structure": "a calculated one from the Materials Project", "before_relaxation": {"space_group": "I4/mcm", "cell": {"a": 8.537, "c": 15.586}, "sites": [["Cs", "4a", 0, 0, 0.25], ["Pb", "8h", 0.1674, 0.6674, 0], ["Br", "4c", 0, 0, 0], ["Br", "16l", 0.1538, 0.6538, 0.3736]]}}, "notes_on_the_results": {"notes": ["Relaxed CsPb₂Br₅: space group I4/mcm, 16 atoms in the primitive cell, 36.10 Å³ per atom, 5.44 g/cm³", "Neighbours: Cs has 10 Br (8 at 3.76 and 2 at 3.81 Å). Pb has 8 Br (2 at 2.94, 2 at 3.23 and 4 at 3.48 Å). Br1 has 4 Pb at 3.23 Å and 2 Cs at 3.81 Å. Br2 has 3 Pb (1 at 2.94 and 2 at 3.48 Å) and 2 Cs at 3.76 Å.", "Formation energy: −1.386 eV per atom, from bcc Cs (space group Im-3m), fcc Pb (space group Fm-3m) and solid Br₂ (space group Cmce).", "Magnetism: no moments survive from a start with parallel spins.", "Band gap (LAK): 3.57 eV, indirect, from a point near k = (0.5, 0, 0) to the zone-boundary point k = (0, 0, 1). The least direct gap is 3.76 eV, at the zone-boundary point k = (0, 0, 1). Spin–orbit coupling, which is left out, may narrow this gap. In our tests on 186 insulators with lead, pooled over methods from PBE and r²SCAN to hybrids and G₀W₀, it took 0.3 eV off the gap in the median, and up to 1.4. Here k is in the reciprocal axes of the conventional cell."]}, "run_times": {"this_calculation": ["The learned potential PET-MAD, first guess at the structure, which DFT may not use (16 atoms): 8 s on 4 vCPUs (AMD EPYC).", "VASP, LAK single point (16 atoms, 16 k-points, spin-polarised, light settings): 5.5 min on 4 vCPUs (Intel Xeon).", "The learned potential PET-OMat, finite-difference Hessian to precondition DFT's relaxation, 2 runs (16 atoms): 10 to 13 s each on 4 vCPUs.", "VASP, LAK relaxation, 2 runs (16 atoms): 5.1 min (32 k-points, 3 steps) and 7.7 min (16 k-points, 5 steps) on 16 vCPUs (AMD EPYC).", "VASP, LAK single point with band energies (16 atoms, 16 k-points, bands at 65 k-points): 11 min on 16 vCPUs (AMD EPYC).", "Together these used 6.7 vCPU-hours."]}}